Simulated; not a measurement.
{"formula": "Zr3Al4C6", "space_group": "R-3m", "property": "band gap", "method": {"name": "HSE06, without phonons or spin–orbit coupling", "program": "dft", "known_error": "In our tests HSE06 closed several narrow gaps, of up to 0.3 eV, and an optical one of 0.75 eV. A zero can also be false where the real crystal has a lower symmetry."}, "notes": ["The remaining notes are on the crystal's structure and ground state.", "A measured crystal that otherwise matches it is reported with a distortion to a lower symmetry, which the calculated one lacks."], "values": {"band_gap_eV": 0.0}, "structure": {"cell": {"a": 3.34, "c": 49.184}, "sites": [["Zr", "3a", 0, 0, 0], ["Zr", "6c", 0, 0, 0.3885], ["Al", "6c", 0, 0, 0.148], ["Al", "6c", 0, 0, 0.2314], ["C", "6c", 0, 0, 0.0837], ["C", "6c", 0, 0, 0.192], ["C", "6c", 0, 0, 0.3055]], "relaxed_in": "r²SCAN", "starting_structure": "a measured one from the Crystallography Open Database"}, "ground_state": {"method": "r²SCAN", "program": "dft", "energy_above_hull_meV_per_atom": 33, "band_gap_eV": 0.0, "magnetic_order": "none"}, "notes_on_the_results": {"notes": ["The remaining notes are on the crystal's structure and ground state.", "The crystal's relaxation began in space group R3m with 13 atoms in the primitive cell, and ended within 0.03 Å of the higher symmetry of space group R-3m."]}, "run_times": {"this_property": ["HSE06 single point with band energies (13 atoms, 121 k-points, bands at 2 k-points): 12 min on 16 vCPUs (AMD EPYC)."]}}